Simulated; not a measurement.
{"material": "amorphous Si₀.₉B₀.₁O₁.₄₂N₀.₃₅ on GaN", "family": "amorphous insulators on GaN and silicon carbide", "design": {"channel": "GaN", "host": "Si", "guest": "B", "share": 0.1, "nitrogen": 0.2}, "what": "one cell of amorphous Si₀.₉B₀.₁O₁.₄₂N₀.₃₅", "formula": "B4N16O60Si39", "method": "Quenched from the melt with the learned potential PET-MAD, which also gave the vibrations, and relaxed with its cell in r²SCAN (our DFT code). The gap with vibrations is from one snapshot, so its difference from the gap at rest is noisy. A gap is at Γ. It passes over one filled level for every 20 anions, and up to as many empty ones that are spread over fewer than ten atoms. The optical permittivity is from r²SCAN in VASP.", "check_against_measurements": {"summary": "Barriers for holes were compared with 18 photoemission values from three groups, mostly of simple oxides on GaN. A change of insulator within one group's values was 0.63 eV off, against 1.03 eV for predicting no change, but among the metal oxides alone it was hardly better than predicting no change. Barriers for electrons failed the same check (1.6 eV off, no better than no change), and oxynitrides, the interface's own dipole and the other properties are unchecked.", "properties": {"barrier for holes": {"bar": "missed, with an error in a change of 0.63 eV, where 0.5 was allowed and predicting no change gives 1.03", "least_change_taken_as_resolved": "0.65 eV"}}, "failed": {"barrier for electrons": "an error in a change of 1.63 eV, against a bar of 0.50 and 1.60 for predicting no change"}}, "known_limit": "Against 12 measured cases on GaN and SiC, ten of this method's conduction edges were within about 0.8 eV, as often high as low. MgO's was about 3 eV too low, and that of an oxide of Al and Ti 1.5 eV too high. So a change in the barrier for electrons between insulators was no better than predicting none.", "caveats": ["By our own rule, a cell is partly crystallised if its cations' strongest Bragg peak is over half a perfect crystal's. Glassy ones have 0.15 to 0.4 of it, and some lie between.", "The hybrid's gaps of these glasses can miss those of real films by about 2 eV either way. Silica's is 9.9 eV against a measured 8.9 (Afanas'ev and Stesmans, 2000), and MgO's barriers on GaN are 2.3 eV for holes and 0.1 for electrons, against a measured 1.2 and 2.8 (Supardan and colleagues, 2019)."], "quench_ps": 13.8, "partly_crystallised": false, "density_g_cm3": 2.384, "optical_permittivity_zz": 2.443, "gap_ev": {"r2scan": 4.549, "hse06": 5.514, "dielectric_dependent_pbe0": 7.742, "dielectric_dependent_pbe0_with_vibrations": 7.785}, "cations": {"B": {"anions_around": 3.0, "median_bond_angstrom": 1.384}, "Si": {"anions_around": 3.974, "median_bond_angstrom": 1.635}}, "largest_force_left_ev_angstrom": 0.034, "structure_from_learned_potential": {"lattice_angstrom": [[11.762, 0.0, 0.0], [0.0, 11.762, 0.0], [0.0, 0.0, 11.762]], "sites_fractional": [["O", 0.6296, 0.2407, 0.5529], ["Si", 0.7448, 0.1036, 0.0729], ["Si", 0.8026, 0.9867, 0.4795], ["B", 0.4756, 0.94, 0.0102], ["Si", 0.1156, 0.6837, 0.7899], ["O", 0.1227, 0.6177, 0.9085], ["O", 0.9193, 0.3377, 0.3427], ["O", 0.6942, 0.9054, 0.8506], ["O", 0.9031, 0.3339, 0.9258], ["Si", 0.8468, 0.7696, 0.3974], ["N", 0.8042, 0.5456, 0.9051], ["Si", 0.7898, 0.3786, 0.3563], ["O", 0.1151, 0.4206, 0.3437], ["N", 0.3985, 0.2461, 0.5476], ["Si", 0.6265, 0.0232, 0.8604], ["Si", 0.489, 0.6052, 0.8388], ["O", 0.3614, 0.9188, 0.0169], ["Si", 0.9999, 0.7635, 0.6099], ["N", 0.5014, 0.4599, 0.8103], ["Si", 0.0104, 0.9323, 0.3392], ["O", 0.1878, 0.0091, 0.6046], ["N", 0.8507, 0.4671, 0.7179], ["N", 0.3484, 0.5832, 0.8867], ["O", 0.584, 0.654, 0.9207], ["O", 0.7613, 0.1156, 0.4721], ["N", 0.5966, 0.6287, 0.5249], ["Si", 0.5108, 0.1923, 0.4944], ["O", 0.0717, 0.0408, 0.7914], ["Si", 0.5142, 0.8254, 0.2193], ["N", 0.9922, 0.6594, 0.7176], ["O", 0.1843, 0.5496, 0.5093], ["O", 0.5091, 0.9049, 0.3372], ["Si", 0.3096, 0.4054, 0.0589], ["O", 0.8966, 0.7372, 0.5237], ["O", 0.7698, 0.9693, 0.1023], ["O", 0.2791, 0.9775, 0.8096], ["O", 0.6476, 0.1502, 0.1607], ["O", 0.1498, 0.959, 0.0104], ["Si", 0.6893, 0.8533, 0.1031], ["Si", 0.3551, 0.4552, 0.8154], ["O", 0.5645, 0.3564, 0.2137], ["O", 0.0777, 0.2128, 0.0228], ["Si", 0.1187, 0.4306, 0.4845], ["Si", 0.2331, 0.6609, 0.574], ["Si", 0.0009, 0.4197, 0.2662], ["O", 0.7918, 0.7241, 0.7793], ["B", 0.7402, 0.2098, 0.5375], ["Si", 0.2693, 0.991, 0.946], ["Si", 0.7031, 0.5816, 0.4593], ["O", 0.4749, 0.2365, 0.8329], ["O", 0.2154, 0.5015, 0.0593], ["O", 0.3012, 0.4089, 0.7007], ["O", 0.226, 0.8603, 0.2007], ["Si", 0.8121, 0.4082, 0.8495], ["O", 0.4282, 0.4636, 0.0891], ["N", 0.5263, 0.8506, 0.5773], ["Si", 0.5617, 0.4289, 0.0983], ["Si", 0.1976, 0.0597, 0.7309], ["O", 0.3139, 0.3554, 0.9159], ["O", 0.7418, 0.9518, 0.6006], ["O", 0.8584, 0.1833, 0.0828], ["O", 0.9908, 0.3698, 0.1381], ["Si", 0.6073, 0.2348, 0.2616], ["Si", 0.7944, 0.8189, 0.8816], ["O", 0.1332, 0.9445, 0.3964], ["Si", 0.204, 0.1848, 0.0743], ["Si", 0.4636, 0.9197, 0.4637], ["N", 0.5507, 0.9015, 0.0934], ["O", 0.3658, 0.6842, 0.5442], ["O", 0.5947, 0.0491, 0.7283], ["O", 0.9136, 0.89, 0.8832], ["O", 0.767, 0.4732, 0.2582], ["O", 0.6988, 0.3322, 0.8206], ["Si", 0.0172, 0.9134, 0.7949], ["O", 0.5193, 0.1855, 0.3539], ["Si", 0.1531, 0.9633, 0.151], ["Si", 0.6055, 0.9653, 0.6194], ["N", 0.4031, 0.7437, 0.2056], ["O", 0.5817, 0.3386, 0.9972], ["O", 0.1174, 0.8198, 0.8171], ["O", 0.6525, 0.7831, 0.2179], ["O", 0.2532, 0.7223, 0.0605], ["Si", 0.1971, 0.9083, 0.5107], ["O", 0.8304, 0.2708, 0.5832], ["Si", 0.24, 0.615, 0.9825], ["B", 0.8367, 0.5646, 0.2853], ["O", 0.7602, 0.8778, 0.4035], ["Si", 0.2907, 0.2887, 0.6208], ["N", 0.2579, 0.1939, 0.7368], ["Si", 0.4982, 0.7052, 0.5907], ["O", 0.9716, 0.8873, 0.6662], ["O", 0.4908, 0.6819, 0.7268], ["N", 0.7827, 0.6485, 0.3556], ["O", 0.933, 0.9975, 0.4348], ["Si", 0.5667, 0.3405, 0.8598], ["O", 0.3293, 0.9094, 0.4741], ["O", 0.221, 0.6434, 0.7108], ["Si", 0.7029, 0.6191, 0.9848], ["O", 0.9508, 0.5521, 0.2651], ["O", 0.9913, 0.4345, 0.54], ["O", 0.5043, 0.0031, 0.9166], ["N", 0.769, 0.4543, 0.4813], ["Si", 0.955, 0.2751, 0.0418], ["O", 0.7168, 0.269, 0.3353], ["N", 0.1404, 0.777, 0.5537], ["B", 0.3004, 0.7754, 0.1575], ["O", 0.2673, 0.2965, 0.1265], ["O", 0.2067, 0.0907, 0.1734], ["Si", 0.8636, 0.407, 0.5855], ["O", 0.9563, 0.8058, 0.3236], ["O", 0.1805, 0.3226, 0.5423], ["O", 0.0274, 0.9739, 0.209], ["Si", 0.8645, 0.6039, 0.7753], ["O", 0.6502, 0.534, 0.0831], ["O", 0.6986, 0.1099, 0.9404], ["Si", 0.3379, 0.2171, 0.8574], ["N", 0.289, 0.1361, 0.9653], ["O", 0.528, 0.0429, 0.5174], ["N", 0.7563, 0.7562, 0.0111]]}, "structure_after_r2scan": {"lattice_angstrom": [[11.675, -0.179, 0.166], [-0.179, 11.825, -0.338], [0.166, -0.338, 11.734]], "sites_fractional": [["O", 0.6296, 0.2366, 0.5465], ["Si", 0.7498, 0.1073, 0.0707], ["Si", 0.8042, 0.9873, 0.476], ["B", 0.479, 0.9485, 0.0155], ["Si", 0.1122, 0.684, 0.7936], ["O", 0.1172, 0.618, 0.9087], ["O", 0.9235, 0.3313, 0.3336], ["O", 0.6823, 0.8973, 0.8483], ["O", 0.9012, 0.3371, 0.9251], ["Si", 0.8481, 0.762, 0.4002], ["N", 0.8017, 0.5464, 0.9061], ["Si", 0.7949, 0.3741, 0.3498], ["O", 0.1233, 0.4147, 0.3425], ["N", 0.396, 0.2383, 0.5504], ["Si", 0.6329, 0.0234, 0.8639], ["Si", 0.4888, 0.6079, 0.8411], ["O", 0.3643, 0.9227, 0.0069], ["Si", 0.0014, 0.7534, 0.6103], ["N", 0.5009, 0.4623, 0.8063], ["Si", 0.0148, 0.9253, 0.3416], ["O", 0.1835, 0.0029, 0.6055], ["N", 0.8509, 0.4609, 0.7167], ["N", 0.3463, 0.5845, 0.8892], ["O", 0.5815, 0.6494, 0.9307], ["O", 0.7558, 0.1084, 0.4517], ["N", 0.6018, 0.6242, 0.5349], ["Si", 0.5086, 0.1864, 0.4917], ["O", 0.0693, 0.0384, 0.7977], ["Si", 0.5099, 0.8253, 0.2162], ["N", 0.9911, 0.6548, 0.7173], ["O", 0.1952, 0.54, 0.5147], ["O", 0.5114, 0.9035, 0.3396], ["Si", 0.3042, 0.4162, 0.0623], ["O", 0.8994, 0.7265, 0.5218], ["O", 0.7706, 0.9767, 0.1042], ["O", 0.28, 0.98, 0.8046], ["O", 0.6417, 0.1545, 0.1487], ["O", 0.1523, 0.9631, 0.0099], ["Si", 0.6883, 0.8596, 0.1036], ["Si", 0.3538, 0.4548, 0.8169], ["O", 0.5609, 0.3564, 0.2128], ["O", 0.0763, 0.2161, 0.0112], ["Si", 0.125, 0.4226, 0.4841], ["Si", 0.2385, 0.6572, 0.5783], ["Si", 0.0097, 0.4181, 0.2667], ["O", 0.7859, 0.7155, 0.7761], ["B", 0.7387, 0.2048, 0.5217], ["Si", 0.2732, 0.9949, 0.9429], ["Si", 0.7064, 0.5762, 0.4622], ["O", 0.4705, 0.2411, 0.8242], ["O", 0.2114, 0.511, 0.061], ["O", 0.2957, 0.4059, 0.7036], ["O", 0.239, 0.8842, 0.1976], ["Si", 0.8121, 0.4069, 0.8493], ["O", 0.4247, 0.4704, 0.0999], ["N", 0.532, 0.8508, 0.5788], ["Si", 0.5576, 0.4331, 0.1033], ["Si", 0.1949, 0.0575, 0.7326], ["O", 0.3118, 0.3599, 0.918], ["O", 0.7458, 0.9708, 0.603], ["O", 0.8606, 0.1931, 0.0873], ["O", 0.9993, 0.3781, 0.133], ["Si", 0.6012, 0.236, 0.2567], ["Si", 0.7851, 0.8165, 0.8778], ["O", 0.1363, 0.9276, 0.3997], ["Si", 0.1982, 0.1931, 0.0709], ["Si", 0.4668, 0.9129, 0.468], ["N", 0.5489, 0.9026, 0.0948], ["O", 0.3734, 0.6818, 0.5507], ["O", 0.5933, 0.0499, 0.7371], ["O", 0.9026, 0.8941, 0.881], ["O", 0.777, 0.4631, 0.2519], ["O", 0.697, 0.3298, 0.8185], ["Si", 0.0132, 0.9112, 0.7974], ["O", 0.5158, 0.1802, 0.3501], ["Si", 0.1553, 0.9735, 0.1502], ["Si", 0.6071, 0.9714, 0.6215], ["N", 0.3959, 0.7457, 0.1976], ["O", 0.5728, 0.3476, 0.9927], ["O", 0.1103, 0.8202, 0.8237], ["O", 0.649, 0.7862, 0.213], ["O", 0.2384, 0.7334, 0.0611], ["Si", 0.1976, 0.897, 0.5129], ["O", 0.8314, 0.2661, 0.5668], ["Si", 0.2334, 0.6205, 0.9835], ["B", 0.8433, 0.5576, 0.2862], ["O", 0.7623, 0.868, 0.4119], ["Si", 0.2853, 0.2839, 0.6216], ["N", 0.2509, 0.1939, 0.7381], ["Si", 0.5043, 0.7065, 0.599], ["O", 0.973, 0.8786, 0.6673], ["O", 0.496, 0.6895, 0.7363], ["N", 0.7801, 0.6415, 0.3533], ["O", 0.9379, 0.9966, 0.4379], ["Si", 0.5633, 0.3459, 0.8548], ["O", 0.3322, 0.8979, 0.4808], ["O", 0.223, 0.6486, 0.7155], ["Si", 0.7007, 0.6207, 0.9911], ["O", 0.96, 0.5488, 0.2783], ["O", 0.9952, 0.4301, 0.5372], ["O", 0.5158, 0.0242, 0.9371], ["N", 0.775, 0.4529, 0.4782], ["Si", 0.9565, 0.2817, 0.0368], ["O", 0.7128, 0.268, 0.33], ["N", 0.144, 0.7661, 0.5548], ["B", 0.2978, 0.7863, 0.1545], ["O", 0.2563, 0.3095, 0.1266], ["O", 0.1953, 0.1072, 0.1723], ["Si", 0.8646, 0.4023, 0.58], ["O", 0.9567, 0.7994, 0.3222], ["O", 0.1802, 0.3155, 0.5396], ["O", 0.0304, 0.97, 0.215], ["Si", 0.8615, 0.5996, 0.7753], ["O", 0.6499, 0.5389, 0.0917], ["O", 0.7224, 0.1063, 0.9339], ["Si", 0.3345, 0.2203, 0.8557], ["N", 0.2907, 0.1411, 0.9649], ["O", 0.5271, 0.0408, 0.5219], ["N", 0.7546, 0.7607, 0.0091]]}, "run_times": ["r²SCAN and HSE06 on the channel's crystal in our DFT code (4 atoms): 11 s on 16 vCPUs (Intel Xeon).", "melt, quench and vibrations of the glass with PET-MAD, 6 runs (119 atoms): 2,211 to 2,917 s each on 4 vCPUs (AMD EPYC).", "r²SCAN relaxation of the glass in our DFT code, 6 runs (119 atoms): 170 to 788 s each on 16 vCPUs (Intel Xeon).", "levels of the glass in our DFT code, once with HSE06 and twice with dielectric-dependent PBE0, 6 runs (119 atoms): 222 to 330 s each on 16 vCPUs (AMD EPYC, Intel Xeon).", "melt and quench of the insulator on the channel with PET-MAD, 10 runs (312 atoms): 1,081 to 2,598 s each on 16 vCPUs (AMD EPYC, Intel Xeon).", "r²SCAN relaxation of the stack in our DFT code, 10 runs (402 atoms): 479 to 1,534 s each on 16 vCPUs (AMD EPYC, Intel Xeon)."]}